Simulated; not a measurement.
{"formula": "BaTiO3", "space_group": "P4mm", "property": "point defect", "of": {"defect": "Ta on Ba's site"}, "method": {"name": "HSE06 supercell at one k-point, with the atoms relaxed from where r²SCAN left them after a search in PBEsol, and corrected for its size, with r²SCAN's changes of energy in a larger supercell of 130 atoms", "program": "VASP 6.6.1, with our DFT code for the band gap and the permittivities, and pydefect 0.10.1 for the correction", "known_error": "Twelve levels of V to Ni in five semiconductors, none an oxide or halide, lay 0.2 eV too near the valence band on average and up to 0.75; those tests had no larger supercell, no relaxation in the hybrid and no 4d or 5d guest. This method failed a later check on impurities of many sorts, though it would have passed without the cases in Ge. It missed 11 of 52 measured levels, and we allowed at most a fifth. With each missed one put at a band edge, it was off by 17% of the gap on average, and a guess of mid-gap by 24%. That leaves out 54 more, which it hadn't settled or hadn't been run for. Of the 33 in hosts other than Ge it missed 2, and was off by 9%, against that guess's 24%."}, "notes": ["Charges from +3 to +1 were calculated, in a supercell of 60 atoms whose images lie 9.8 Å apart. There, at one mean-value k-point, away from Γ, VASP relaxed 14 defect structures with PBEsol, and then, with r²SCAN, the best at each charge that the defect held. A relaxation stops, often at its first step in the second functional, once it is predicted to gain under 4 meV more in the first or 8 meV in the second, and that gain is counted. One that runs out of steps may have up to 50 meV left. The size correction (after Kumagai and Oba) uses a static permittivity taken as 21 to over 200 by axis. In our DFT code's perturbation theory with r²SCAN a polar vibration is imaginary, at 129i cm⁻¹, so the crystal has no static permittivity of its own, and that vibration is taken as real and very soft.", "Each charge's spin was chosen at a k-point that splits degenerate levels, and in PBEsol unless another came close there, so a higher one may be the true one. Only the nearest neighbours are listed, so longer bonds may be left out.", "In such a compound of Ti, HSE06's gap may be too wide as well as too narrow, and the levels' depths err with it.", "Spin–orbit coupling is left out, though it is strong in the 5d shell of Ta, so any level or spin that involves that shell is less sure.", "The remaining notes are on the crystal's structure and ground state.", "The gap in r²SCAN is typically 20 to 30% too narrow, by our tests."], "caution": "Some of these results are doubtful; see the notes after them.", "structure": {"cell": {"a": 3.972, "c": 4.113}, "sites": [["Ba", "1a", 0, 0, 0], ["Ti", "1b", 0.5, 0.5, 0.4819], ["O", "1b", 0.5, 0.5, 0.0391], ["O", "2c", 0.5, 0, 0.5222]], "relaxed_in": "r²SCAN", "starting_structure": "a measured one from the Crystallography Open Database"}, "values": {"host_band_gap_eV": 3.35, "stable_charges": null, "transition_levels": [{"charges": "+3/+1", "above_valence_band_eV": null, "below_conduction_band_eV": null}, {"charges": "+1/0", "above_valence_band_eV": null, "below_conduction_band_eV": null}]}, "ground_state": {"method": "r²SCAN", "program": "our DFT code", "energy_above_hull_meV_per_atom": 0, "magnetic_order": "none"}, "notes_on_the_results": {"notes": ["By its imaginary polar vibration the perfect crystal would distort at 0 K, and these numbers are for the undistorted form.", "VASP then relaxed the perfect cell and two of the defect's structures in HSE06, on the same lattice. The perfect cell's atoms moved by up to 0.02 Å, which gained 0.09 eV, and the defect's structures were given the same moves beforehand. The valence-band top is the perfect cell's highest level, moved by r²SCAN's step from its k-point to the true top. The gap of 3.35 eV is HSE06's by our DFT code on r²SCAN's structure, plus the 0.04 eV by which relaxing widened it at the cell's k-point.", "With r²SCAN, VASP also relaxed the states that are stable or nearly so in a larger supercell, of 130 atoms whose images lie 12.6 Å apart, and corrected them likewise. That changed their energies by −0.26 eV at +3. HSE06 wasn't run in that cell, and its energies at those charges are given the same changes.", "As the Fermi level rises through the gap, the defect's charge seems to go from +3 to +1, then 0. (+3/+1) isn't settled: at a charge of +1, a further electron may well be held like the one before it, but this method can't show by how much. (+1/0) isn't settled: at a charge of +1, a further electron may well be held like the one before it, but this method can't show by how much. It isn't known whether the defect can turn negative.", "Counting from the valence-band top, the study from r²SCAN's energies, in HSE06's gap of 3.31 eV on r²SCAN's structure, has (+3/+2) not settled; (+2/+1) not settled; (+1/0) not settled. Not all of that study's levels are settled.", "At a charge of +3, it has 6 O at 1.90 to 2.17 Å, where Ba had 12 O at 2.78 to 2.94 Å (of which 6 O are now 3.27 to 3.91 Å away), and lies 1.0 Å off the site, and 3 O atoms have moved 0.6 to 0.8 Å towards the defect's site. At a charge of +2, with one unpaired electron and 84% of the atoms' spin on one Ti, it has 6 O at 1.91 to 2.92 Å, where Ba had 12 O at 2.78 to 2.94 Å (of which 6 O are now 3.06 to 3.87 Å away), and lies 1.0 Å off the site, and one O atom has moved 1.0 Å towards the defect's site.", "The defect's own relaxation in HSE06 gained 0.28 eV at +3 and 0.46 eV at +2.", "Where Ta has a partly filled d or f shell, its levels are less sure, since its starting structures and spins come from semilocal functionals, and a hybrid too can misplace such a shell. Not every starting structure settled in the search for a distortion that traps an electron at a charge of +3, so a lower state at a charge of +2 may have been missed.", "Another form of this crystal is 2 meV per atom lower, so this one may be unstable to a distortion that this supercell can't hold.", "This defect has no settled list of stable charges in HSE06 or DD-RSH-CAM, so the functionals aren't compared on those, or on whether it has donor or acceptor levels. No level has a value in two of them. These results aren't independent: each hybrid starts from r²SCAN's structures and spins and tries no other charge, and r²SCAN takes HSE06's band edges.", "Across a series of dopants on Ba's site in this crystal, r²SCAN, HSE06 and DD-RSH-CAM mostly agree on the trend of the levels that all three give as values. Among 9 dopants, 15 pairs of those levels have the same charges and lie at least 5% of the gap apart in some functional, and all three put 12 of these pairs in the same order. That leaves out any level that one of them doesn't settle, on which they may agree less. On whether a dopant can turn positive, negative, both or neither anywhere in the gap, they agree for 7 of the 7 whose stable charges all three give."]}, "run_times": {"this_property": ["Our DFT code, r²SCAN single point (5 atoms, 128 k-points): 5 s on 4 vCPUs (AMD EPYC).", "Our DFT code, HSE06 single point (5 atoms, 128 k-points): 11 s on 16 vCPUs (AMD EPYC).", "Our DFT code, r²SCAN single point with band energies (5 atoms, 250 k-points, bands at 4 k-points): 5 s on 4 vCPUs (AMD EPYC).", "Our DFT code, r²SCAN DFPT Γ-point phonons, permittivity and Born charges with their ground state (5 atoms, 250 k-points, further k-points of its own for the field's response): 31 s on 4 vCPUs (Intel Xeon).", "pydefect, finite-size charge corrections, 27 runs: 2 to 13 s each on 4 vCPUs, summing to 1.9 min.", "Its runs, timed or not, include those on the perfect crystal, and the semilocal search for the defect's structures."]}}